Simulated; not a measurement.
{"formula": "VSbSe3", "space_group": "Pnma", "property": "phonon spectrum", "method": {"name": "harmonic phonons by finite displacements in r²SCAN+rVV10", "program": "The DFT code for the forces and phonopy 4.13 for the interpolation, with our own scripts for the force constants and sums", "known_error": "In our tests of r²SCAN on magnetic insulators, mostly with a U, the highest optical frequency at Γ, without any longitudinal shift, was typically 1% from the measured one and at worst 35% (17 crystals), and the entropy, which lacks the spins' part, up to 22% too low (4)."}, "notes": ["The force constants are from frozen waves at 8 distinct wavevectors, on a superlattice that is at least 7 Å across.", "The LO–TO splitting is from Born charges and ε∞ found by perturbation theory with PBEsol+U, on the crystal as relaxed in PBEsol+U, with a U of 2.4 eV on V, so the longitudinal modes and the highest frequency are less sure than the rest.", "The optical frequencies at Γ are without the shift of the longitudinal modes.", "The sums over the modes are given whether or not the crystal survives to each temperature, and leave out anharmonicity, thermal expansion and the spins' part.", "An instability between the calculated wavevectors could be missed, as could a weak one to a uniform strain.", "The Debye temperature is that of a Debye spectrum with the same mean frequency, and can lie far from the usual one, which rests on the sound waves.", "The dispersion's lines are in the reciprocal axes of the conventional cell, and run from Γ up to the wave that doubles the primitive cell. A point with * is interpolated, which is least sure for the lowest branches, and can make a real mode imaginary. At ζ = 0 the longitudinal modes have their shift for that direction. On a superlattice under 10 Å across, a low mode with * can be off by half or more, as one was in our test of HfVGe.", "Wavevectors q are in the reciprocal axes of the conventional cell.", "The values leave out spin–orbit coupling.", "The remaining notes are on the crystal's structure and ground state.", "Without a U, the gap in r²SCAN+rVV10 of a compound with moments on an open d shell can be several times too narrow.", "r²SCAN+rVV10 can choose the wrong magnetic order, or give one to a crystal that really has none."], "caution": "Some of these results are doubtful; see the notes after them.", "values": {"has_imaginary_modes": false, "highest_frequency_cm-1": 318, "optical_frequencies_at_gamma_cm-1": [27, 32, 41, 49, 50, 53, 58, 60, 73, 74, 74, 74, 76, 93, 98, 105, 106, 113, 119, 125, 125, 127, 136, 140, 141, 142, 148, 151, 152, 152, 153, 170, 172, 173, 173, 193, 197, 198, 198, 206, 208, 210, 210, 215, 216, 216, 218, 224, 224, 227, 230, 240, 243, 294, 300, 316, 317], "highest_longitudinal_frequency_at_gamma_cm-1": 318, "frequencies_at_zone_boundary_cm-1": {"q = (0, 0, 1/2)": [19, 19, 21, 21, 29, 29, 51, 51, 60, 60, 65, 65, 73, 73, 80, 80, 95, 95, 106, 106, 116, 116, 126, 126, 130, 130, 141, 141, 147, 147, 151, 151, 152, 152, 171, 171, 173, 173, 195, 195, 200, 200, 208, 208, 210, 210, 216, 216, 217, 217, 224, 224, 229, 229, 241, 241, 297, 297, 317, 317], "q = (1/2, 0, 0)": [25, 25, 35, 35, 43, 43, 46, 46, 56, 56, 67, 67, 71, 71, 75, 75, 92, 92, 97, 97, 113, 113, 131, 131, 135, 135, 139, 139, 145, 145, 148, 148, 160, 160, 172, 172, 173, 173, 193, 193, 201, 201, 204, 204, 211, 211, 217, 217, 222, 222, 225, 225, 230, 230, 237, 237, 296, 296, 317, 317], "q = (1/2, 0, 1/2)": [27, 27, 32, 32, 43, 43, 46, 46, 59, 59, 67, 67, 70, 70, 75, 75, 92, 92, 97, 97, 112, 112, 132, 132, 135, 135, 138, 138, 145, 145, 146, 146, 161, 161, 172, 172, 173, 173, 194, 194, 201, 201, 203, 203, 211, 211, 217, 217, 222, 222, 226, 226, 229, 229, 238, 238, 296, 296, 317, 317], "q = (0, 1/2, 0)": [51, 51, 54, 54, 74, 74, 79, 79, 83, 83, 88, 88, 93, 93, 105, 105, 123, 123, 125, 125, 126, 126, 134, 134, 134, 134, 138, 138, 150, 150, 150, 150, 167, 167, 172, 172, 183, 183, 184, 184, 190, 190, 194, 194, 207, 207, 208, 208, 218, 218, 220, 220, 224, 224, 225, 225, 306, 306, 307, 307], "q = (0, 1/2, 1/2)": [51, 51, 54, 54, 75, 75, 79, 79, 83, 83, 87, 87, 94, 94, 104, 104, 123, 123, 125, 125, 127, 127, 134, 134, 135, 135, 137, 137, 150, 150, 151, 151, 169, 169, 170, 170, 183, 183, 184, 184, 189, 189, 194, 194, 207, 207, 208, 208, 218, 218, 220, 220, 224, 224, 225, 225, 306, 306, 306, 306], "q = (1/2, 1/2, 0)": [53, 53, 53, 53, 76, 76, 76, 76, 88, 88, 88, 88, 97, 97, 97, 97, 120, 120, 120, 120, 133, 133, 133, 133, 137, 137, 137, 137, 151, 151, 151, 151, 169, 169, 169, 169, 182, 182, 182, 182, 193, 193, 193, 193, 210, 210, 210, 210, 217, 217, 217, 217, 222, 222, 222, 222, 307, 307, 307, 307], "q = (1/2, 1/2, 1/2)": [53, 53, 53, 53, 76, 76, 76, 76, 88, 88, 88, 88, 97, 97, 97, 97, 120, 120, 120, 120, 133, 133, 133, 133, 138, 138, 138, 138, 151, 151, 151, 151, 168, 168, 168, 168, 183, 183, 183, 183, 193, 193, 193, 193, 210, 210, 210, 210, 217, 217, 217, 217, 222, 222, 222, 222, 307, 307, 307, 307]}, "dispersion_cm-1": {"(ζ, 0, 0)": {"ζ = 0": [0, 0, 0, 27, 32, 41, 49, 50, 53, 58, 60, 73, 74, 74, 76, 76, 93, 98, 105, 106, 115, 119, 125, 125, 127, 136, 140, 141, 142, 147, 151, 152, 153, 157, 170, 172, 173, 173, 193, 198, 198, 198, 206, 208, 210, 210, 216, 216, 218, 218, 224, 224, 230, 230, 240, 243, 294, 300, 316, 318], "ζ = 1/4*": [16, 25, 26, 27, 34, 38, 48, 51, 54, 60, 61, 65, 73, 74, 76, 79, 90, 98, 98, 99, 115, 116, 127, 131, 131, 135, 140, 140, 143, 147, 147, 150, 157, 160, 171, 172, 173, 173, 192, 196, 198, 201, 206, 206, 210, 210, 216, 217, 221, 222, 223, 223, 230, 230, 239, 240, 295, 298, 317, 318], "ζ = 1/2": [25, 25, 35, 35, 43, 43, 46, 46, 56, 56, 67, 67, 71, 71, 75, 75, 92, 92, 97, 97, 113, 113, 131, 131, 135, 135, 139, 139, 145, 145, 148, 148, 160, 160, 172, 172, 173, 173, 193, 193, 201, 201, 204, 204, 211, 211, 217, 217, 222, 222, 225, 225, 230, 230, 237, 237, 296, 296, 317, 317]}, "(0, ζ, 0)": {"ζ = 0": [0, 0, 0, 27, 32, 41, 49, 50, 53, 58, 60, 73, 74, 74, 76, 84, 93, 98, 105, 106, 113, 119, 125, 125, 136, 136, 140, 141, 142, 147, 151, 152, 153, 153, 172, 173, 173, 179, 193, 197, 198, 198, 206, 208, 210, 211, 215, 216, 216, 218, 224, 224, 227, 230, 240, 243, 294, 300, 316, 317], "ζ = 1/4*": [30, 38, 42, 46, 47, 48, 66, 70, 72, 77, 87, 88, 91, 94, 96, 97, 107, 110, 110, 114, 125, 126, 127, 131, 132, 133, 137, 137, 147, 150, 151, 151, 154, 157, 182, 182, 183, 183, 183, 187, 195, 195, 196, 200, 211, 212, 213, 213, 215, 215, 217, 217, 230, 230, 232, 232, 296, 299, 310, 312], "ζ = 1/2": [51, 51, 54, 54, 74, 74, 79, 79, 83, 83, 88, 88, 93, 93, 105, 105, 123, 123, 125, 125, 126, 126, 134, 134, 134, 134, 138, 138, 150, 150, 150, 150, 167, 167, 172, 172, 183, 183, 184, 184, 190, 190, 194, 194, 207, 207, 208, 208, 218, 218, 220, 220, 224, 224, 225, 225, 306, 306, 307, 307]}, "(0, 0, ζ)": {"ζ = 0": [0, 0, 0, 27, 32, 41, 49, 53, 58, 60, 69, 73, 74, 74, 74, 76, 93, 98, 105, 106, 113, 121, 125, 125, 127, 136, 140, 141, 142, 148, 151, 152, 153, 153, 170, 172, 173, 173, 193, 197, 198, 206, 206, 208, 210, 210, 215, 216, 216, 218, 224, 224, 227, 230, 240, 243, 294, 300, 316, 317], "ζ = 1/4*": [10, 11, 16, 25, 29, 38, 50, 52, 59, 60, 66, 69, 73, 74, 77, 80, 93, 97, 105, 106, 114, 119, 125, 126, 127, 134, 141, 141, 144, 148, 151, 152, 152, 153, 170, 172, 173, 173, 194, 197, 198, 204, 208, 208, 210, 210, 216, 216, 216, 217, 224, 224, 227, 230, 240, 242, 295, 299, 317, 317], "ζ = 1/2": [19, 19, 21, 21, 29, 29, 51, 51, 60, 60, 65, 65, 73, 73, 80, 80, 95, 95, 106, 106, 116, 116, 126, 126, 130, 130, 141, 141, 147, 147, 151, 151, 152, 152, 171, 171, 173, 173, 195, 195, 200, 200, 208, 208, 210, 210, 216, 216, 217, 217, 224, 224, 229, 229, 241, 241, 297, 297, 317, 317]}}, "density_of_states": {"bin_width_cm-1": 20, "percent_of_modes": [0, 4, 6, 8, 8, 6, 13, 10, 5, 11, 14, 8, 0, 0, 2, 4]}, "mean_frequency_cm-1": 153, "mean_frequency_by_element_cm-1": {"V": 219, "Sb": 108, "Se": 147}, "debye_temperature_of_the_mean_frequency_K": 294, "widest_gap_cm-1": 51, "branch_groups": [{"branches": 56, "range_cm-1": [0, 243], "kinetic_energy_percent": {"Se": 63, "Sb": 21, "V": 16}}, {"branches": 4, "range_cm-1": [294, 318], "kinetic_energy_percent": {"V": 77, "Se": 22}}], "zero_point_energy_meV_per_atom": 28.5, "vibrational_free_energy_meV_per_atom": {"50 K": 28, "100 K": 23, "200 K": 1, "298 K": -32, "600 K": -175, "1000 K": -425}, "vibrational_entropy_J_per_K_mol_atoms": {"50 K": 4.9, "100 K": 13.6, "200 K": 27.3, "298 K": 36.5, "600 K": 53.4, "1000 K": 66.1}, "isochoric_heat_capacity_J_per_K_mol_atoms": {"50 K": 8.4, "100 K": 16.7, "200 K": 22.2, "298 K": 23.6, "600 K": 24.6, "1000 K": 24.8}, "isochoric_specific_heat_at_298_K_J_per_g_K": 0.288, "mean_on_site_force_constant_N_per_m": {"V": 159, "Sb": 113, "Se": 115}, "rms_displacement_along_one_axis_at_298_K_Å": {"V": 0.093, "Sb": 0.128, "Se": 0.105}, "rms_displacement_along_one_axis_at_0_K_Å": {"V": 0.044, "Sb": 0.044, "Se": 0.043}, "rms_displacement_by_axis_at_298_K_Å": {"V": {"a": 0.099, "b": 0.081, "c": 0.097}, "Sb": {"a": 0.131, "b": 0.104, "c": 0.146}, "Se": {"a": 0.118, "b": 0.091, "c": 0.104}}}, "structure": {"cell": {"a": 8.82, "b": 3.808, "c": 14.152}, "sites": [["V", "4c", 0.1309, 0.25, 0.0388], ["Sb", "4c", 0.0265, 0.25, 0.6478], ["Se", "4c", 0.0163, 0.25, 0.8838], ["Se", "4c", 0.1773, 0.25, 0.4875], ["Se", "4c", 0.281, 0.25, 0.201]], "relaxed_in": "r²SCAN+rVV10", "starting_structure": "a calculated one from the Alexandria database"}, "ground_state": {"method": "r²SCAN+rVV10", "program": "dft", "energy_above_hull_meV_per_atom": 0, "magnetic_order": "ferromagnetic"}, "notes_on_the_results": {"notes": ["The zone's boundary is listed only where a wave doubles the cell. The softest mode there has 57% of its kinetic energy on Se, 31% on Sb and 12% on V, and moves the atoms mostly along a.", "The displacements are rough, since they rest on long waves that slide layers, chains or molecules past one another.", "The forces are those of its calculated ferromagnetic order at 0 K."]}, "run_times": {"this_property": ["r²SCAN+rVV10 single point, 83 runs (spin-polarised): from 50 s (20 atoms, 128 k-points) to 9.8 min (40 atoms, 64 k-points) on 16 vCPUs, summing to 6.2 h.", "PBEsol+U single point, 4 runs (20 atoms, spin-polarised): from 12 s (12 k-points, light settings) to 23 s (20 k-points) on 4 vCPUs (Intel Xeon), summing to 69 s.", "PBEsol+U single point (20 atoms, 96 k-points, spin-polarised): 30 s on 16 vCPUs (Intel Xeon).", "PBEsol+U search for the lowest filling of the orbitals, 2 runs (20 atoms, 6 k-points, spin-polarised, light settings): 22 to 24 s each on 4 vCPUs (Intel Xeon).", "PBEsol+U relaxation, 2 runs (20 atoms, spin-polarised): 24 s (84 k-points, 2 steps) and 35 s (42 k-points, 9 steps) on 16 vCPUs (Intel Xeon).", "PBEsol+U single point with band energies, 2 runs (20 atoms, 84 k-points, spin-polarised): 24 s (bands at 88 k-points) and 25 s (bands at 4 k-points) on 16 vCPUs.", "PBEsol+U DFPT permittivity and Born charges with their ground state (20 atoms, 84 k-points, further k-points of its own for the field's response, spin-polarised): 3.6 min on 16 vCPUs (AMD EPYC).", "phonopy, phonon spectrum and thermal properties from given force constants (20 atoms): 8 s on 4 vCPUs (Intel Xeon).", "phonopy, phonon density of states from given force constants (20 atoms): 3 s on 4 vCPUs (Intel Xeon).", "phonopy, phonon dispersion from given force constants (20 atoms): 2 s on 4 vCPUs (Intel Xeon).", "Together these used 100 vCPU-hours."]}}